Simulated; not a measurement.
{"formula": "Ti2ON2", "space_group": "P1", "property": "Bader charges", "method": {"name": "r²SCAN, with Bader's analysis of the density", "program": "our DFT code", "known_error": "In our tests on over 100 crystals, our DFT code's and VASP's mean charges of an element differed by 0.01 e in the median, and by about 0.3 e at most, in perchlorates, where our DFT code's match a calculation with all the electrons."}, "notes": ["Sites are numbered by element in the order of the structure's list, and are given only where an element's atoms differ by 0.05 e or more.", "A Bader charge is not an oxidation state: in a salt it's usually smaller, and in an alloy it also counts how the atoms share the space.", "Our own script averages the atoms' charges, and gives any maximum of the density on a bond between two like atoms of a non-metal or metalloid to those atoms.", "The remaining notes are on the crystal's structure and ground state.", "The gap in r²SCAN is typically 20 to 30% too narrow, by our tests."], "values": {"mean_charges_e": {"Ti": 2.16, "O": -1.29, "N": -1.52}, "charges_of_unlike_sites_e": {"Ti1": 2.13, "Ti2": 2.16, "Ti3": 2.14, "Ti4": 2.19, "Ti5": 2.16, "Ti6": 2.18, "Ti7": 2.17, "Ti8": 2.17, "Ti9": 2.19, "Ti10": 2.16, "Ti11": 2.15, "Ti12": 2.13, "Ti13": 2.16, "Ti14": 2.17, "Ti15": 2.14, "Ti16": 2.16}, "mean_basin_volumes_Å3": {"Ti": 7.4, "O": 11.9, "N": 12.9}}, "structure": {"cell": {"a": 8.152, "b": 8.166, "c": 8.168, "alpha": 109.64, "beta": 109.36, "gamma": 109.34}, "sites": [["Ti", "1a", 0, 0, 0], ["Ti", "1a", 0.0066, 0.5114, 0.4991], ["Ti", "1a", 0.0389, 0.284, 0.8324], ["Ti", "1a", 0.2178, 0.2491, 0.5393], ["Ti", "1a", 0.2476, 0.0468, 0.7813], ["Ti", "1a", 0.2645, 0.5508, 0.2962], ["Ti", "1a", 0.2996, 0.8408, 0.0394], ["Ti", "1a", 0.4661, 0.803, 0.7546], ["Ti", "1a", 0.5017, 0.5783, 0.0769], ["Ti", "1a", 0.5156, 0.0874, 0.5799], ["Ti", "1a", 0.5618, 0.3053, 0.3326], ["Ti", "1a", 0.7148, 0.7567, 0.5475], ["Ti", "1a", 0.7447, 0.042, 0.2793], ["Ti", "1a", 0.7715, 0.5563, 0.7951], ["Ti", "1a", 0.8152, 0.3433, 0.0517], ["Ti", "1a", 0.9766, 0.8074, 0.2547], ["O", "1a", 0.2537, 0.593, 0.0643], ["O", "1a", 0.27, 0.5064, 0.5253], ["O", "1a", 0.2968, 0.0932, 0.0651], ["O", "1a", 0.4807, 0.3252, 0.5598], ["O", "1a", 0.5344, 0.0872, 0.8448], ["O", "1a", 0.7114, 0.543, 0.0214], ["O", "1a", 0.7695, 0.8217, 0.3404], ["O", "1a", 0.992, 0.2889, 0.568], ["N", "1a", 0.0267, 0.2756, 0.0677], ["N", "1a", 0.0333, 0.5958, 0.3037], ["N", "1a", 0.0336, 0.7691, 0.026], ["N", "1a", 0.2129, 0.7736, 0.7537], ["N", "1a", 0.2209, 0.9995, 0.5196], ["N", "1a", 0.3086, 0.3234, 0.8346], ["N", "1a", 0.4837, 0.4964, 0.2782], ["N", "1a", 0.4925, 0.8222, 0.5199], ["N", "1a", 0.5252, 0.0426, 0.3333], ["N", "1a", 0.5344, 0.8113, 0.0192], ["N", "1a", 0.7196, 0.7817, 0.8032], ["N", "1a", 0.7469, 0.2697, 0.2393], ["N", "1a", 0.7953, 0.3085, 0.7802], ["N", "1a", 0.8066, 0.5525, 0.5675], ["N", "1a", 0.9827, 0.0069, 0.7388], ["N", "1a", 0.9983, 0.0599, 0.2573]], "relaxed_in": "r²SCAN", "starting_structure": "a calculated one from the Materials Project"}, "ground_state": {"method": "r²SCAN", "program": "our DFT code", "energy_above_hull_meV_per_atom": 63, "magnetic_order": "none"}, "run_times": {"this_property": ["Our DFT code, r²SCAN single point with Bader charges (40 atoms, 96 k-points): 63 s on 16 vCPUs (AMD EPYC)."]}}